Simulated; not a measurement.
{"formula": "Sc3Ru3GeSi2", "space_group": "P-62m", "property": "optical response and colour of a metal", "method": {"name": "r²SCAN", "program": "dft", "known_error": "In our tests on 21 metals, its reflectance near 633 nm missed the measured one by 4 percentage points in the median, but by 19 to 28 in copper, TiN and AuAl₂, and in an earlier test by 38 in VN."}, "notes": ["The spectrum is that of independent particles, without local fields or spin–orbit coupling. The free electrons' damping isn't calculated, but taken as 0.1 eV. The transitions between bands are smeared by 0.1 eV, and their lifetimes, which would smooth peaks and dips, are left out.", "A reflectance is a flat surface's at normal incidence, and the colour is that of its mirror reflection in daylight. They and ε are means over polarisations. The film is free-standing and has that mean ε, and the sunlight is AM1.5G. The sphere is far smaller than the wavelength, and a value for a range is a mean over photon energy. The dip is the lowest clear local minimum from 390 to 750 nm, and its place is only rough.", "The lowest plasmon is taken as the first energy at which ε₁ rises through zero with an ε₂ under 2, or under 5 if that zero is sharp. The strongest peak of energy loss can lie far higher. Over 8 eV ε₁ often grazes zero, so the plasmon can be many eV wide, and another zero could have counted. Its energy hasn't been tested against measurement."], "caution": "Some of these results are doubtful; see the notes after them.", "values": {"unscreened_plasma_energy_of_free_electrons_eV": 2.68, "least_unscreened_plasma_energy_over_polarisations_eV": 0.87, "polarisation_of_plasmon_and_onset": "along c", "lowest_plasmon_eV": 19.06, "interband_onset_eV": null, "reflectance_percent": {"450 nm": 50, "550 nm": 46, "633 nm": 55, "650 nm": 57}, "permittivity_at_633_nm": {"ε1": 2.2, "ε2": 22}, "dip_in_reflectance": {"wavelength_nm": 550, "reflectance_percent": 46}, "interband_ε2": {"0.5 eV": 5.4, "0.75 eV": 25, "1 eV": 23, "1.25 eV": 21, "1.5 eV": 24, "2 eV": 19, "3 eV": 22, "5 eV": 8.3}, "colour_CIELAB": {"L*": 75, "a*": 5, "b*": -1, "C*": 5}, "sunlight_absorbed_by_an_opaque_piece_percent": 46, "daylight_through_a_10_nm_film_percent": 26, "width_of_hyperbolic_range_eV": 0.19, "absorption_of_a_small_sphere_in_water_um2_per_um3": {"400 to 700 nm": 11, "700 to 1350 nm": 3.2}, "mean_interband_ε2_from_800_to_2500_nm": 21}, "structure": {"cell": {"a": 6.888, "c": 3.443}, "sites": [["Sc", "3f", 0.404, 0, 0], ["Ru", "3g", 0.7425, 0, 0.5], ["Ge", "1a", 0, 0, 0], ["Si", "2d", "1/3", "2/3", 0.5]], "relaxed_in": "r²SCAN", "starting_structure": "a calculated one from the Open Quantum Materials Database"}, "ground_state": {"method": "r²SCAN", "program": "dft", "energy_above_hull_meV_per_atom": 97, "magnetic_order": "none"}, "notes_on_the_results": {"notes": ["The free electrons' plasma energy is 2.68 eV (0.9 across c and 4.5 along c). The plasmon is given for light polarised along c, where the crystal conducts best. That polarisation's ε₁ first rises through zero at 0.57 eV, but with an ε₂ of 25 that is too damped to count as a plasmon. The lowest zero that is sharp, or has little loss, is the plasmon at 19.06 eV.", "Up to 8 eV, the mean ε₂ of the transitions between bands has local peaks of 28 at 0.9 eV, 30 at 1.7 eV and 23 at 2.9 eV. For light polarised along c, the ε₂ of the transitions between bands is already over 1 at 0.3 eV, the lowest energy that is looked at, so no onset is given. A clear window, in which it stays under 1 just above the plasmon, is looked for only where the plasmon lies under 5 eV.", "At 633 nm, by axis, ε is 6.1 + 24i across c and −5.6 + 18i along c. Depending on the polarisation, it reflects 53% across c and 59% along c, a contrast of 6 points.", "The absorption of a small sphere of it in water has no strong, clear peak between 0.5 and 5 eV, but rises to 68 μm² per μm³ by 5 eV. The sphere's plasmon needs ε₁ near −3.5 and a small ε₂.", "From 0.3 eV, the lowest energy that is looked at, to 0.49 eV the crystal is hyperbolic: ε₁ is negative for one polarisation and positive for another, and in both larger in size than ε₂. The loss matters least at 0.32 eV, where ε is 20 + 8.5i across c and −135 + 69i along c. Its upper end is set by the negative ε₁, and just beyond it ε is −26 + 26i along c.", "Its free electrons move almost only along one direction. Such a metal often opens a gap by a Peierls distortion, which needs a larger cell or less symmetry than the relaxation allows."]}, "run_times": {"this_property": ["r²SCAN single point with independent-particle optics (9 atoms, 637 k-points, 125 bands, k·p interpolation between the k-points): 3.5 min on 4 vCPUs (Intel Xeon)."]}}